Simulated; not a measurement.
{"formula": "CrN", "space_group": "P6_3/mmc", "property": "magnetic ordering temperature, exchange couplings and magnons", "method": {"name": "r²SCAN linear response, with a classical Monte Carlo", "program": "The DFT code and UppASD 6.0.2"}, "notes": ["These values belong to the calculated collinear order, which may well not be the real one, and another order would have others.", "The spins are turned slightly, with all the electrons free to relax, and the energy is mapped on E = −Σ J e·e over pairs of unit vectors, so a positive J favours parallel spins.", "The model leaves out anisotropy, which can hold a collinear order against a small gain.", "The Curie–Weiss temperature is much rougher than an ordering temperature, and can have the wrong sign where couplings compete.", "A coupling's neighbours are the number of such pairs that an atom of its first site has, on average.", "With the same couplings, quantum spins S would have mean-field and Curie–Weiss temperatures (S + 1)/S times as large as these classical ones.", "The remaining notes are on the crystal's structure and ground state.", "r²SCAN can choose the wrong magnetic order, or give one to a crystal that really has none."], "caution": "Some of these results are doubtful; see the notes after them.", "values": {"neel_temperature_K": null, "mean_field_temperature_K": null, "curie_weiss_temperature_K": -1120, "model_keeps_the_order": false, "magnon_bandwidth_meV": null, "mean_spins_with_what_they_induce_μB": {"Cr": 2.47}, "chief_couplings": [{"pair": "Cr–Cr", "distance_Å": 2.49, "neighbours": 2, "spins": "opposed", "J_meV": -53.6}, {"pair": "Cr–Cr", "distance_Å": 2.86, "neighbours": 2, "spins": "opposed", "J_meV": -59.8}, {"pair": "Cr–Cr", "distance_Å": 2.86, "neighbours": 2, "spins": "opposed", "J_meV": -42.2}, {"pair": "Cr–Cr", "distance_Å": 2.86, "neighbours": 2, "spins": "parallel", "J_meV": -16.4}, {"pair": "Cr–Cr", "distance_Å": 3.8, "neighbours": 4, "spins": "parallel", "J_meV": 5.9}, {"pair": "Cr–Cr", "distance_Å": 3.8, "neighbours": 4, "spins": "parallel", "J_meV": 3.8}, {"pair": "Cr–Cr", "distance_Å": 3.8, "neighbours": 4, "spins": "opposed", "J_meV": -2.4}, {"pair": "Cr–Cr", "distance_Å": 4.98, "neighbours": 2, "spins": "parallel", "J_meV": 5.3}, {"pair": "Cr–Cr", "distance_Å": 6.24, "neighbours": 12, "spins": "33% opposed", "J_meV": {"from": 0.5, "to": 0.8}}]}, "structure": {"cell": {"a": 2.863, "c": 4.983}, "sites": [["Cr", "2a", 0, 0, 0], ["N", "2c", "1/3", "2/3", 0.25]], "relaxed_in": "r²SCAN", "starting_structure": "a calculated one from the Open Quantum Materials Database"}, "ground_state": {"method": "r²SCAN", "program": "dft", "energy_above_hull_meV_per_atom": 22, "magnetic_order": "antiferromagnetic"}, "notes_on_the_results": {"notes": ["In this calculation it is an insulator.", "All of one atom's couplings add up to: Cr +334 meV. In such a sum each counts as positive where it favours this order. The model fades them out between 7 and 14 Å, and each sum is of the faded ones, though the chief couplings are given whole. Pairs that the crystal's symmetry relates have different couplings in this order, which no Heisenberg model on a rigid lattice would give. One cause may be that the order strains the cell, so that the pairs' lengths differ from those listed by up to 0.06 Å. The couplings are therefore averaged for all but the magnons, and then add up to: Cr +206 meV. In the model, parallel spins lie 248 meV per spin above this order, with the structure held.", "Cooled in UppASD, the model ends in a spiral or canted state, 20 meV per spin below this order. That gain is 16.4% of the cooled state's energy. In that state the Cr–Cr pairs at 2.86 Å that are parallel in this order have a mean cosine of −0.50, and the Cr–Cr pairs at 2.86 Å that are opposed in this order have a mean cosine of −0.50.", "In a classical Monte Carlo (UppASD) the cooled state orders at 559 K, against 953 K in mean field. Since that state isn't the collinear order that was calculated, neither of its temperatures is given as a value. Couplings from small turns may not hold so far from the calculated order, so they suggest only that turning some spins would lower it.", "The response is on a k-mesh of 128 points, with a smearing of 0.05 eV.", "For Cr, Mn, Fe and Ni, r²SCAN's couplings are usually too strong (judging by Alaei et al., arXiv:2504.15764). Classical spins order too low, which partly hides that in the temperature.", "The remaining notes are on the crystal's structure and ground state.", "The crystal lies 22 meV per atom above another structure of this formula, a measured one (COD 9016422) in space group Fm-3m.", "A non-collinear magnetic order, of which none was calculated, is likely to be lower.", "In its magnetic order, a distortion strains the crystal by up to 0.7% and shifts atoms by up to 0.06 Å, which is averaged out in the structure that is given.", "Without a U, the gap in r²SCAN of a compound with moments on an open d shell can be several times too narrow."]}, "run_times": {"this_property": ["r²SCAN single point (16 atoms, 96 k-points, spin-polarised, light settings): 9 s on 4 vCPUs (AMD EPYC).", "r²SCAN single point with exchange couplings (16 atoms, 128 k-points, spin-polarised): 4.1 min on 16 vCPUs (Intel Xeon).", "UppASD, classical Heisenberg Monte Carlo temperature scan with the model's ground state and spin waves (8 spins and 2,552 couplings per cell, supercells of some thousands of spins): 6.6 min on 2 vCPUs (AMD EPYC).", "Together these used 79 vCPU-minutes."]}}